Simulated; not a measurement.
{"formula": "AgAsO3", "space_group": "R-3", "property": "relaxed structure and formation energy", "method": {"name": "r²SCAN", "program": "dft", "known_error": "On oxides and halides in our tests, it missed measured formation enthalpies by 0.07 eV per atom and volumes by 1% on average. Its competing phases and elements may have used any of our builds. Put on one zero, their energies agreed within 0.13 meV per atom in nine of ten, but about one magnetic run in fifty ended in another state."}, "notes": ["A learned potential took the relaxation's first steps, and DFT finished it. No distortion of lower symmetry was looked for, except any that an order of spins or orbitals brings, so the crystal may be unstable against one.", "The hull is built from a list of measured and predicted phases of these elements, in the same method. Most of those were relaxed by a learned potential and then loosely by DFT, which in a few left the potential's cell as it was.", "In our tests the cohesive energies of 22 transition metals missed by 0.4 eV per atom on average, and a compound carries its elements' errors in proportion.", "The formation energy is relative to fcc Ag, black As (not its usual form) and O₂ molecules.", "The relaxed crystal is itself among the listed phases, one from the Materials Project.", "r²SCAN puts Cu's and Ag's filled d levels too high, so such a compound's gap is typically 0.8 to 1.5 eV too narrow, and can close."], "structure": {"cell": {"a": 4.899, "c": 17.199}, "sites": [["Ag", "6c", 0, 0, 0.1451], ["As", "6c", 0, 0, 0.3355], ["O", "18f", 0.0034, 0.3855, 0.9397]], "relaxed_in": "r²SCAN", "before_relaxation": {"source": "a calculated one from the Materials Project", "space_group": "R-3", "cell": {"a": 4.904, "c": 17.183}, "sites": [["Ag", "6c", 0, 0, 0.1449], ["As", "6c", 0, 0, 0.3354], ["O", "18f", 0.0034, 0.3854, 0.9396]]}}, "values": {"formation_energy_eV_per_atom": -0.987, "energy_above_hull_meV_per_atom": 0, "cohesive_energy_eV_per_atom": 3.84, "band_gap_eV": 1.02, "gap_is_direct": true, "least_direct_gap_eV": 1.02, "density_g_per_cm3": 6.43, "volume_Å3_per_atom": 11.92, "magnetic_order": "none", "dimensions_of_bonding": 3, "is_polar": false, "nearest_neighbours_Å": {"As–O": 1.83, "Ag–O": 2.38}, "neighbours": {"Ag": "6 O (3 at 2.38 and 3 at 2.67 Å) and 3 Ag at 2.92 Å", "As": "6 O (3 at 1.83 and 3 at 1.85 Å) [AsO₆ octahedron, angles 80 to 99°]", "O": "2 As at 1.83 and 1.85 Å (100° apart) and 2 Ag at 2.38 and 2.67 Å"}, "lowest_mixture_of_other_formulas": [{"formula": "Ag3AsO4", "space_group": "C2/c", "share_of_atoms": 0.533, "formation_energy_eV_per_atom": -0.757, "structure_is_by_analogy": true}, {"formula": "As2O5", "space_group": "P2_12_12_1", "share_of_atoms": 0.467, "formation_energy_eV_per_atom": -1.209, "structure_is_from": "the Materials Project"}], "energy_above_that_mixture_meV_per_atom": -19}, "measured": ["Measured on AgAsO3 (Pca21): volume 13.57 Å³/atom (diffraction)."], "notes_on_the_results": {"notes": ["Through its 6 O, Ag shares a face with 1 As, edges with 3 Ag, and corners with 9 As. Through its 6 O, As shares a face with 1 Ag, edges with 3 As, and corners with 9 Ag.", "Learned potentials relaxed some other structures of this formula and put them higher, and DFT didn't calculate them, so one may still be lower. The nearest are in space groups Pca2_1, C2/c and Fd-3m, and are estimated to lie about 30, 40 and 45 meV per atom higher.", "No lower state came from starting with parallel or opposed spins.", "The band gap is direct, at Γ. The valence bands are as high at a point near k = (0.1, −0.05, 0.21), to within 0.01 eV. Here k is in the reciprocal axes of the conventional cell."]}, "run_times": {"relaxation_and_ground_state": ["The learned potential PET-MAD, first guess at the structure, which DFT may not use (10 atoms): 15 s on 4 vCPUs (Intel Xeon).", "r²SCAN single point, 4 runs (10 atoms): from 3 s (4×4×4 k-mesh, light settings) to 9 s (4×4×4 k-mesh, spin-polarised, light settings) on 4 vCPUs, summing to 24 s.", "r²SCAN relaxation (10 atoms, 81 k-points, 5 steps): 5 s on 4 vCPUs (Intel Xeon 6975P-C).", "r²SCAN single point with band energies, 6 runs (10 atoms, 81 k-points): from 3 s (bands at 4 k-points) to 9 s (bands at 98 k-points) on 4 vCPUs, summing to 32 s.", "Together these used 5.1 vCPU-minutes."]}}